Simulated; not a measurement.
{"formula": "Sc2CSb", "space_group": "R-3m", "property": "electric field gradients and quadrupole couplings", "method": {"name": "r²SCAN", "program": "dft", "known_error": "In our tests on 74 crystals, 83 quadrupole couplings of various elements lay typically 10% from the measured ones, and within 25% four times in five, though small ones can be far off."}, "notes": ["The gradients are for atoms at rest. Vzz is the tensor's principal value of largest size. A coupling is the size of eQVzz/h, for the isotope's tabulated quadrupole moment Q (Stone, IAEA, INDC(NDS)-0833, 2021).", "Spin–orbit coupling is left out, which can move the gradients at and beside Sb. In our tests it moved some heavy elements' by next to nothing, and Bi's in Bi₂Se₃ by over half."], "caution": "Some of these results are doubtful; see the notes after them.", "values": {"sites": {"Sc": {"Vzz_1e21_V_per_m2": 1.05, "asymmetry": 0.0, "isotope": "45Sc", "quadrupole_coupling_size_MHz": 5.6, "highest_NQR_line_MHz": 1.2}, "C": {"Vzz_1e21_V_per_m2": 0.37, "asymmetry": 0.0}, "Sb": {"Vzz_1e21_V_per_m2": -34.3, "asymmetry": 0.0, "Vzz_axis": "along c", "isotope": "121Sb", "quadrupole_coupling_size_MHz": 450, "highest_NQR_line_MHz": 135}}}, "structure": {"cell": {"a": 3.422, "c": 21.378}, "sites": [["Sc", "6c", 0, 0, 0.2775], ["C", "3a", 0, 0, 0], ["Sb", "3b", 0, 0, 0.5]], "relaxed_in": "r²SCAN", "starting_structure": "a calculated one from the Alexandria database"}, "ground_state": {"method": "r²SCAN", "program": "dft", "energy_above_hull_meV_per_atom": 18, "magnetic_order": "none"}, "notes_on_the_results": {"notes": ["By Löwdin's projections, Sb's p orbital along the axis of Vzz holds 1.47 electrons, and the two across it 1.11 each on average. These counts move charge from anions to cations, so they compare only between sites with like neighbours, and to about 0.03 electron. In our tests such counts followed large changes of a gradient, but not always those of about 10%.", "At Sc and C, a coarser mesh of k-points may change the gradient by up to a quarter, or by 0.04 × 10²¹ V/m² where it is small.", "The remaining notes are on the crystal's structure and ground state.", "Another structure of this formula, one from OQMD in space group P6_3/mmc, lies 13 meV per atom below the crystal."]}, "run_times": {"this_property": ["r²SCAN single point with electric field gradients (4 atoms, 17,150 k-points): 20 s on 16 vCPUs (AMD EPYC).", "r²SCAN single point with electric field gradients (4 atoms, 5,776 k-points): 28 s on 4 vCPUs (AMD EPYC).", "r²SCAN single point (4 atoms, 3,200 k-points): 18 s on 4 vCPUs (AMD EPYC).", "Together these used 8.4 vCPU-minutes."]}}